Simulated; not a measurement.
{"material": "HfO2 with Y on 12.5% of the cation sites and F on 6.25% of the anion sites, stress-free", "wanted": "its permittivity, stiffness and piezoelectric constants", "series": ["Fluorite oxides with 4 Y on cation sites and 4 F on anion sites, in a cell of 32 formula units, stress-free: the host changes", "HfO2 with 4 X on cation sites and 4 F on anion sites, in a cell of 32 formula units, stress-free: the element X changes", "HfO2 with n Y on cation sites and n F on anion sites, in a cell of 32 formula units, stress-free: the number n changes"], "method": "Plane-wave PAW DFT in our DFT code, at 0 K, in a neutral periodic cell of 32 formula units, Hf28Y4O60F4, with a smooth cutoff centred at 570 eV (510 in HSE06). Structures were searched with the learned potential PET-MAD, and relaxed on the forces of r²SCAN+rVV10. The cations are in one fixed quasi-random arrangement. Vacancies and guest anions are on the lowest sites that a search of each stress-free phase found. The search for the tetragonal phase leans against forms in which Hf and Zr lose their eighth bond, so such a form can lie lower. The cell's edges are relaxed and its angles held, but for the monoclinic one. Values in r²SCAN, PBEsol, LDA and HSE06 are each relaxed again in that functional, on its own lattice. Gaps are between the last filled and the first empty level on four k-points that include Γ, after a search for lower electronic states. Optical permittivities and Born charges are by perturbation theory, on k-points that our DFT code refines. The ions' harmonic response, the stiffness and the Berry phases are by finite differences on the k-point (¼, ¼, ¼), and in HSE06 on those four points.", "definitions": "Permittivities are relative and at fixed strain, stiffnesses are at fixed field, and piezoelectric constants are the proper ones. All are those of one domain, with no part from moving walls, hopping defects or a change of phase. Axes 1, 2 and 3 are x, y and z, which lie along or near each cell's a, b and c. In the polar phase a is the long axis, and c points along the polarisation as counted from the fluorite structure. The tetragonal phase has a cell like the fluorite's, and its fourfold axis is that of its largest shift, which is usually a. d33f is along c, with the plane across it clamped. A mean is a third of the trace. The effective polar frequency is that at which one vibration with all the Born charges' strength would give the ions' part of the permittivity. The shifts are means along axis 3, for a field or a strain along it, and linearity is tested only there. Coordinations are Hoppe's effective ones.", "known_errors": ["Mean errors of r²SCAN+rVV10 against measurements at room temperature, with marks that were set beforehand: monoclinic and polar fluorites' static permittivity, 17% on 4 values (mark 25%); bulk yttria-stabilised zirconia's static permittivity, 21% on 4 values (mark 20%) and 44% on 1 change with doping, which misses; doped tetragonal and cubic films' static permittivity, 41% on 6 values (mark 25%), which misses; yttria-stabilised zirconia's optical permittivity, 9% on 1 value (mark 10%).", "For HfO2 and its alloys alone, the sizes were off by these amounts: static permittivity −31 to +145% (8 values).", "For ZrO2 and its alloys alone, the sizes were off by these amounts: static permittivity −11 to +27% (6 values); optical permittivity +9% (1 value).", "Laboratories differ by up to about half on these permittivities. Stiffnesses, piezoelectric constants, strained films and uncompensated vacancies weren't checked against measurements.", "Against denser k-meshes, in one or two doped cells, the semilocal permittivities, stiffnesses and e33 moved by 0.2% at most, and the shears' e by under 2%, but the one k-point splits tetragonal HfO2's two equal principal values by up to 6%.", "In 16 polar cells VASP, along our DFT code's patterns of shifts, differed on average by 2.9% in the ions' part of ε33, 3.7% in e33 and 0.6% in C33.", "In 3 doped hafnias, the standard deviation between two or three quasi-random arrangements was 0 to 2% in the monoclinic phase's mean static permittivity, 1 to 5% in the polar one's, 18 to 39% in the tetragonal one's and 7 to 43% in e33.", "In 5 doped zirconias, the standard deviation between two or three quasi-random arrangements was 0 to 1% in the monoclinic phase's mean static permittivity, 1 to 10% in the polar one's, 2 to 7% in the tetragonal one's and 3 to 32% in e33."], "doubts": ["Some of these results are doubtful; see the notes after them."], "phases": {"polar orthorhombic (Pca2₁)": {"mean_static_permittivity": {"r²SCAN+rVV10": 20.1, "r²SCAN": 20.7, "PBEsol": 21.3, "LDA": 20.2, "HSE06": 20.0}, "static_permittivity_11_22_33": {"r²SCAN+rVV10": [18.3, 20.9, 21.0], "r²SCAN": [18.8, 21.6, 21.6], "PBEsol": [19.4, 22.5, 22.0], "LDA": [18.4, 21.4, 20.8], "HSE06": [18.1, 20.7, 21.1]}, "mean_optical_permittivity": {"r²SCAN+rVV10": 4.52, "r²SCAN": 4.49, "PBEsol": 4.89, "LDA": 4.91, "HSE06": 4.23}, "e33_C_per_m2": {"r²SCAN+rVV10": -1.16, "r²SCAN": -1.02, "PBEsol": -1.08, "LDA": -1.23, "HSE06": -1.0}, "e31_C_per_m2": {"r²SCAN+rVV10": -1.1, "r²SCAN": -1.29, "PBEsol": -1.09, "LDA": -0.86, "HSE06": -1.34}, "e32_C_per_m2": {"r²SCAN+rVV10": -1.18, "r²SCAN": -1.16, "PBEsol": -1.14, "LDA": -1.11, "HSE06": -1.13}, "e15_C_per_m2": {"r²SCAN+rVV10": -0.14, "r²SCAN": -0.19, "PBEsol": -0.13, "LDA": -0.07, "HSE06": -0.21}, "e24_C_per_m2": {"r²SCAN+rVV10": 0.61, "r²SCAN": 0.59, "PBEsol": 0.63, "LDA": 0.67, "HSE06": 0.51}, "d33_pm_per_V": {"r²SCAN+rVV10": -2.0, "r²SCAN": -1.4, "PBEsol": -1.8, "LDA": -2.4, "HSE06": -1.3}, "d31_pm_per_V": {"r²SCAN+rVV10": -1.5, "r²SCAN": -2.4, "PBEsol": -1.6, "LDA": -0.6, "HSE06": -2.7}, "d32_pm_per_V": {"r²SCAN+rVV10": -1.8, "r²SCAN": -1.6, "PBEsol": -1.8, "LDA": -1.7, "HSE06": -1.5}, "d15_pm_per_V": {"r²SCAN+rVV10": -1.5, "r²SCAN": -2.2, "PBEsol": -1.6, "LDA": -0.7, "HSE06": -2.5}, "d24_pm_per_V": {"r²SCAN+rVV10": 6.9, "r²SCAN": 6.9, "PBEsol": 7.7, "LDA": 7.8, "HSE06": 5.8}, "d33f_pm_per_V": {"r²SCAN+rVV10": -3.05, "r²SCAN": -2.66, "PBEsol": -2.94, "LDA": -3.22, "HSE06": -2.58}, "C11_C22_C33_GPa": {"r²SCAN+rVV10": [391, 388, 383], "r²SCAN": [374, 386, 384], "PBEsol": [373, 371, 369], "LDA": [406, 391, 385], "HSE06": [368, 391, 390]}, "C23_C13_C12_GPa": {"r²SCAN+rVV10": [133, 122, 154], "r²SCAN": [131, 115, 145], "PBEsol": [130, 119, 148], "LDA": [140, 136, 165], "HSE06": [131, 110, 141]}, "C44_C55_C66_GPa": {"r²SCAN+rVV10": [88, 90, 125], "r²SCAN": [87, 85, 120], "PBEsol": [82, 84, 117], "LDA": [87, 92, 126], "HSE06": [89, 84, 120]}, "Hill_bulk_and_shear_moduli_GPa": {"r²SCAN+rVV10": [220, 109], "r²SCAN": [214, 107], "PBEsol": [212, 103], "LDA": [229, 109], "HSE06": [212, 108]}, "gap_eV": {"r²SCAN+rVV10": 4.9, "r²SCAN": 4.91, "PBEsol": 4.32, "LDA": 4.31, "HSE06": 6.07}, "lattice_constants_A": {"r²SCAN+rVV10": [5.258, 5.064, 5.1], "r²SCAN": [5.274, 5.076, 5.116], "PBEsol": [5.255, 5.062, 5.098], "LDA": [5.207, 5.021, 5.053], "HSE06": [5.272, 5.08, 5.117]}, "what_explains_them_in_r²SCAN+rVV10": {"volume_per_cation_site_A3": 33.96, "density_g_per_cm3": 9.764, "by_element": {"Y": {"coordination": 6.8, "bond_A": 2.265, "bader_charge_e": 2.26, "mean_born_charge_e": 3.97, "shift_against_O_pm_per_MV_per_cm": 0.89, "shift_against_O_pm_per_percent_of_strain": -1.58}, "Hf": {"coordination": 6.7, "bond_A": 2.132, "bader_charge_e": 2.73, "mean_born_charge_e": 5.13, "shift_against_O_pm_per_MV_per_cm": 0.67, "shift_against_O_pm_per_percent_of_strain": -0.8}, "O": {"coordination": 3.4, "bond_A": 2.138, "bader_charge_e": -1.37, "mean_born_charge_e": -2.56}, "F": {"coordination": 2.9, "bond_A": 2.221, "bader_charge_e": -0.82, "mean_born_charge_e": -1.54, "shift_against_O_pm_per_MV_per_cm": -0.51, "shift_against_O_pm_per_percent_of_strain": 0.91}}, "largest_shear_stress_that_the_held_shape_leaves_GPa": 1.4, "anions'_mean_polar_shift_A": 0.281, "vacancies'_and_guest_anions'_sites": [{"what": "F", "bonded_sites": ["Hf", "Hf", "Y"], "nearest_dopant_A": 2.1}, {"what": "F", "bonded_sites": ["Hf", "Hf", "Y"], "nearest_dopant_A": 2.0}, {"what": "F", "bonded_sites": ["Hf", "Hf", "Y"], "nearest_dopant_A": 2.1}, {"what": "F", "bonded_sites": ["Hf", "Hf", "Hf"], "nearest_dopant_A": 4.4}], "effective_polar_frequency_per_cm": 304, "ions'_part_of_the_permittivity_33": {"linear": 16.6, "between fields of ±1 MV/cm": 16.6}, "with_the_ions_clamped": {"e33_C_per_m2": 0.54, "C33_GPa": 428}, "ions'_part_of_e33_C_per_m2": {"linear": -1.7, "between strains of ±0.5%": -1.7}}}, "tetragonal (P4₂/nmc)": {"mean_static_permittivity": {"r²SCAN+rVV10": 34.5, "r²SCAN": 33.1, "PBEsol": 34.8, "LDA": 34.9, "HSE06": 42.9}, "static_permittivity's_principal_values": {"r²SCAN+rVV10": [20.4, 33.5, 49.6], "r²SCAN": [24.9, 28.6, 45.9], "PBEsol": [21.4, 35.2, 47.7], "LDA": [21.4, 34.8, 48.4], "HSE06": [21.4, 28.5, 78.7]}, "mean_optical_permittivity": {"r²SCAN+rVV10": 4.52, "r²SCAN": 4.48, "PBEsol": 4.9, "LDA": 4.93, "HSE06": 4.22}, "Hill_bulk_and_shear_moduli_GPa": {"r²SCAN+rVV10": [194, 71]}, "gap_eV": {"r²SCAN+rVV10": 5.02, "r²SCAN": 4.8, "PBEsol": 4.46, "LDA": 4.44, "HSE06": 6.02}, "lattice_constants_A": {"r²SCAN+rVV10": [5.218, 5.1, 5.096], "r²SCAN": [5.254, 5.121, 5.104], "PBEsol": [5.211, 5.098, 5.094], "LDA": [5.15, 5.053, 5.051], "HSE06": [5.25, 5.122, 5.104]}, "share_of_Hf_and_Zr_with_eight_bonds_of_those_that_vacancies_allow": {"r²SCAN+rVV10": 0.5, "r²SCAN": 0.25, "PBEsol": 0.46, "LDA": 0.61, "HSE06": 0.32}, "what_explains_them_in_r²SCAN+rVV10": {"volume_per_cation_site_A3": 33.9, "density_g_per_cm3": 9.779, "by_element": {"Y": {"coordination": 7.5, "bond_A": 2.31, "bader_charge_e": 2.26, "mean_born_charge_e": 3.91, "shift_against_O_pm_per_MV_per_cm": 2.19}, "Hf": {"coordination": 6.6, "bond_A": 2.131, "bader_charge_e": 2.74, "mean_born_charge_e": 5.16, "shift_against_O_pm_per_MV_per_cm": 2.01}, "O": {"coordination": 3.4, "bond_A": 2.146, "bader_charge_e": -1.37, "mean_born_charge_e": -2.57}, "F": {"coordination": 2.3, "bond_A": 2.153, "bader_charge_e": -0.81, "mean_born_charge_e": -1.56, "shift_against_O_pm_per_MV_per_cm": 1.35}}, "largest_shear_stress_that_the_held_shape_leaves_GPa": 0.7, "anions'_mean_tetragonal_shift_along_a_b_c_A": [0.26, 0.02, 0.05], "vacancies'_and_guest_anions'_sites": [{"what": "F", "bonded_sites": ["Hf", "Hf", "Hf", "Y"], "nearest_dopant_A": 2.4}, {"what": "F", "bonded_sites": ["Hf", "Hf", "Hf", "Hf"], "nearest_dopant_A": 4.2}, {"what": "F", "bonded_sites": ["Hf", "Hf", "Hf", "Y"], "nearest_dopant_A": 2.1}, {"what": "F", "bonded_sites": ["Hf", "Hf", "Hf", "Hf"], "nearest_dopant_A": 4.3}], "effective_polar_frequency_per_cm": 218, "ions'_part_of_the_permittivity_33": {"linear": 37.5, "between fields of ±1 MV/cm": 46.5}}}, "monoclinic (P2₁/c)": {"mean_static_permittivity": {"r²SCAN+rVV10": 16.5, "r²SCAN": 16.9, "PBEsol": 17.4, "LDA": 16.6, "HSE06": 16.3}, "static_permittivity's_principal_values": {"r²SCAN+rVV10": [14.1, 17.3, 18.1], "r²SCAN": [14.5, 17.6, 18.5], "PBEsol": [14.9, 18.1, 19.2], "LDA": [14.1, 17.3, 18.3], "HSE06": [14.2, 16.9, 17.8]}, "mean_optical_permittivity": {"r²SCAN+rVV10": 4.37, "r²SCAN": 4.34, "PBEsol": 4.71, "LDA": 4.74, "HSE06": 4.08}, "Hill_bulk_and_shear_moduli_GPa": {"r²SCAN+rVV10": [190, 94]}, "gap_eV": {"r²SCAN+rVV10": 4.7, "r²SCAN": 4.73, "PBEsol": 4.12, "LDA": 4.08, "HSE06": 5.88}, "lattice_constants_A": {"r²SCAN+rVV10": [5.312, 5.155, 5.204], "r²SCAN": [5.339, 5.176, 5.204], "PBEsol": [5.315, 5.159, 5.198], "LDA": [5.26, 5.111, 5.161], "HSE06": [5.344, 5.187, 5.198]}, "what_explains_them_in_r²SCAN+rVV10": {"angles_deg": [90.0, 90.0, 99.3], "volume_per_cation_site_A3": 35.16, "density_g_per_cm3": 9.429, "by_element": {"Y": {"coordination": 6.8, "bond_A": 2.248, "bader_charge_e": 2.25, "mean_born_charge_e": 3.91, "shift_against_O_pm_per_MV_per_cm": 0.47}, "Hf": {"coordination": 6.7, "bond_A": 2.128, "bader_charge_e": 2.72, "mean_born_charge_e": 5.07, "shift_against_O_pm_per_MV_per_cm": 0.51}, "O": {"coordination": 3.4, "bond_A": 2.136, "bader_charge_e": -1.37, "mean_born_charge_e": -2.52}, "F": {"coordination": 2.9, "bond_A": 2.204, "bader_charge_e": -0.81, "mean_born_charge_e": -1.51, "shift_against_O_pm_per_MV_per_cm": -0.05}}, "largest_shear_stress_that_the_held_shape_leaves_GPa": 0.2, "vacancies'_and_guest_anions'_sites": [{"what": "F", "bonded_sites": ["Hf", "Hf", "Y"], "nearest_dopant_A": 2.0}, {"what": "F", "bonded_sites": ["Hf", "Hf", "Y"], "nearest_dopant_A": 2.1}, {"what": "F", "bonded_sites": ["Hf", "Hf", "Y"], "nearest_dopant_A": 2.0}, {"what": "F", "bonded_sites": ["Hf", "Hf", "Y"], "nearest_dopant_A": 2.0}], "effective_polar_frequency_per_cm": 339, "ions'_part_of_the_permittivity_33": {"linear": 12.8, "between fields of ±1 MV/cm": 12.8}}}}, "changes": {"from": "HfO2, stress-free", "the polar phase's mean static permittivity": {"r²SCAN+rVV10": -0.8, "r²SCAN": -0.9, "PBEsol": -1.0, "LDA": -0.9, "HSE06": -0.8, "methods_agree_on_the_sign": "yes"}, "the polar phase's e33, in C/m²": {"r²SCAN+rVV10": 0.24, "r²SCAN": 0.25, "PBEsol": 0.26, "LDA": 0.24, "HSE06": 0.3, "methods_agree_on_the_sign": "yes"}, "the polar phase's d33 with its plane clamped, in pm/V": {"r²SCAN+rVV10": 0.37, "r²SCAN": 0.44, "PBEsol": 0.48, "LDA": 0.42, "HSE06": 0.53, "methods_agree_on_the_sign": "yes"}, "the tetragonal phase's mean static permittivity": {"r²SCAN+rVV10": -45.1, "r²SCAN": -89.0, "PBEsol": -50.6, "LDA": -21.3, "HSE06": -38.4, "methods_agree_on_the_sign": "yes"}, "the monoclinic phase's mean static permittivity": {"r²SCAN+rVV10": -0.8, "r²SCAN": -0.7, "PBEsol": -0.8, "LDA": -0.9, "HSE06": -0.7, "methods_agree_on_the_sign": "yes"}}, "r²SCAN+rVV10_structure_of_the_polar_phase": {"cell_A": [[10.517, 0.0, 0.0], [0.0, 10.128, 0.0], [0.0, 0.0, 10.201]], "fractional_positions": {"Y": "0.9946 0.9935 0.9921; 0.7683 0.4896 0.7445; 0.4907 0.4921 0.4947; 0.5050 0.2572 0.2438", "Hf": "0.9858 0.9922 0.5002; 0.0077 0.7611 0.7451; 0.0199 0.7543 0.2497; 0.9826 0.4924 0.0018; 0.9863 0.4901 0.4964; 0.0175 0.2593 0.7502; 0.0164 0.2586 0.2505; 0.7641 0.9939 0.7463; 0.7733 0.9713 0.2604; 0.7364 0.7663 0.0098; 0.7310 0.7561 0.5038; 0.7658 0.4873 0.2522; 0.7265 0.2736 0.9948; 0.7378 0.2617 0.5047; 0.4834 0.9950 0.9988; 0.4816 0.9897 0.5025; 0.5084 0.7652 0.7509; 0.5154 0.7578 0.2489; 0.4803 0.4962 0.0013; 0.5168 0.2554 0.7480; 0.2635 0.9912 0.7494; 0.2687 0.9895 0.2558; 0.2375 0.7644 0.0076; 0.2318 0.7555 0.5024; 0.2745 0.4777 0.7444; 0.2638 0.4914 0.2493; 0.2310 0.2633 0.0032; 0.2337 0.2571 0.4982", "O": "0.8580 0.8541 0.8717; 0.8806 0.8545 0.6241; 0.8720 0.8459 0.3783; 0.8787 0.8549 0.1309; 0.9431 0.5958 0.8259; 0.8234 0.5904 0.5555; 0.9354 0.5849 0.3126; 0.8159 0.5919 0.0671; 0.8762 0.3486 0.8785; 0.8885 0.3503 0.6201; 0.8703 0.3505 0.3746; 0.8762 0.3538 0.1266; 0.9309 0.0890 0.8013; 0.8133 0.0832 0.5584; 0.9306 0.0854 0.3153; 0.6139 0.8917 0.8785; 0.6299 0.8958 0.6288; 0.6219 0.8931 0.3789; 0.6362 0.8996 0.1297; 0.5810 0.6601 0.5939; 0.6787 0.6567 0.3248; 0.5669 0.6668 0.0663; 0.6120 0.3930 0.8769; 0.6341 0.3785 0.6261; 0.6330 0.3830 0.3714; 0.6306 0.4047 0.1196; 0.6850 0.1609 0.8178; 0.5677 0.1550 0.5648; 0.5760 0.1575 0.0576; 0.3629 0.8569 0.8769; 0.3806 0.8545 0.6282; 0.3679 0.8450 0.3778; 0.3858 0.8584 0.1255; 0.4343 0.5918 0.8216; 0.3151 0.5953 0.5800; 0.4313 0.5899 0.3012; 0.3135 0.5944 0.0653; 0.3702 0.3515 0.8733; 0.3776 0.3454 0.6277; 0.3557 0.3581 0.3736; 0.3724 0.3642 0.1175; 0.4328 0.0860 0.8172; 0.3144 0.0865 0.5708; 0.4338 0.0754 0.3267; 0.3209 0.0962 0.0768; 0.1218 0.8764 0.8684; 0.1312 0.8937 0.6240; 0.1169 0.8933 0.3758; 0.1410 0.8903 0.1304; 0.0667 0.6575 0.5749; 0.1804 0.6568 0.3259; 0.0678 0.6631 0.0684; 0.1228 0.3977 0.8744; 0.1343 0.3922 0.6241; 0.1154 0.3916 0.3744; 0.1271 0.4019 0.1264; 0.1782 0.1527 0.8289; 0.0672 0.1581 0.5694; 0.1815 0.1564 0.3213; 0.0680 0.1724 0.0750", "F": "0.8129 0.0962 0.0758; 0.6819 0.6664 0.8320; 0.6895 0.1485 0.3174; 0.1891 0.6531 0.8186"}}, "notes_on_the_results": {"doubts": ["In every method the tetragonal cell has distorted with the cell's own period, and only 25 to 61% of the Hf and Zr that could have eight bonds keep them. That can halve its permittivity.", "The tetragonal phase's ions don't respond linearly to fields of ±1 MV/cm in r²SCAN+rVV10, so its linear values may hold only for much smaller ones."]}, "run_times": ["one phase's search with PET-MAD, and its r²SCAN+rVV10 relaxations in our DFT code, 6 runs (96 atoms): 1,604 to 6,170 s each on 8 vCPUs (AMD EPYC, Intel Xeon).", "r²SCAN+rVV10 relaxations and responses to fields and strains, for 3 phases, in our DFT code (96 atoms): 4,797 s on 16 vCPUs (Intel Xeon 6975P-C).", "the phases relaxed again in r²SCAN, in our DFT code, with steps from PET-MAD (96 atoms): 226 s on 8 vCPUs (AMD EPYC).", "r²SCAN relaxations and responses to fields and strains, for 3 phases, in our DFT code (96 atoms): 3,334 s on 16 vCPUs (Intel Xeon).", "the phases relaxed again in PBEsol, in our DFT code, with steps from PET-MAD (96 atoms): 109 s on 8 vCPUs (AMD EPYC).", "PBEsol relaxations and responses to fields and strains, for 3 phases, in our DFT code (96 atoms): 1,820 s on 16 vCPUs (Intel Xeon 6975P-C).", "the phases relaxed again in LDA, in our DFT code, with steps from PET-MAD (96 atoms): 150 s on 8 vCPUs (AMD EPYC).", "LDA relaxations and responses to fields and strains, for 3 phases, in our DFT code (96 atoms): 2,520 s on 16 vCPUs (Intel Xeon Platinum 8488C).", "HSE06 relaxations and responses to fields and strains, for 3 phases, in our DFT code (96 atoms): 552 s on one H100."]}